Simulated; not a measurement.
{"formula": "LaFeGe", "space_group": "P4/nmm", "property": "relaxed structure and formation energy", "method": {"name": "r²SCAN", "program": "dft", "known_error": "On magnetic metals in our tests, it missed measured formation enthalpies by 0.08 eV per atom and volumes by 2% on average. Its competing phases and elements may have used any of our builds. Put on one zero, their energies agreed within 0.13 meV per atom in nine of ten, but about one magnetic run in fifty ended in another state."}, "notes": ["A learned potential took the relaxation's first steps, and DFT finished it. No distortion of lower symmetry was looked for, except any that an order of spins or orbitals brings, so the crystal may be unstable against one.", "The hull is built from a list of measured and predicted phases of these elements, in the same method. Most of those were relaxed by a learned potential and then loosely by DFT, which in a few left the potential's cell as it was.", "In our tests the cohesive energies of 22 transition metals missed by 0.4 eV per atom on average, and a compound carries its elements' errors in proportion.", "The states at the Fermi level are averaged over about 0.1 eV.", "The formation energy is relative to double hcp La, ferromagnetic bcc Fe and diamond Ge.", "r²SCAN puts the magnetic metals Cr, Fe and Co too low in energy beside many of their compounds, so one that has been made can seem unstable, most of all where that element is among its competing phases. In our tests, the formation energies of CoSb, Co₂P, Zr₂Co, HfCo₂, FeGe, FeSi and Cr₃Si lay about 0.1 to 0.2 eV per atom above measured ones, but those of Pt's alloys with Cr or Fe (CrPt₃, FePt, FePt₃ and Fe₃Pt) lay about as far below.", "r²SCAN can give a metal moments that are too large, or that the real one lacks, and can choose the wrong order."], "caution": "Some of these results are doubtful; see the notes after them.", "values": {"formation_energy_eV_per_atom": -0.482, "energy_above_hull_meV_per_atom": 147, "cohesive_energy_eV_per_atom": 4.64, "band_gap_eV": 0.0, "states_at_fermi_level_per_eV_per_atom": 0.66, "unenhanced_sommerfeld_coefficient_mJ_per_K2_per_mol_of_atoms": 1.57, "density_g_per_cm3": 6.87, "volume_Å3_per_atom": 21.54, "magnetic_order": "antiferromagnetic", "kind_of_order_is_decided_in_this_method": true, "net_moment_μB_per_formula_unit": 0.0, "dimensions_of_bonding": 3, "is_polar": false, "nearest_neighbours_Å": {"Fe–Ge": 2.52, "La–Fe": 3.1}, "neighbours": {"La": "4 Fe at 3.10 Å, 6 Ge (4 at 3.17, 1 at 3.45 and 1 at 3.57 Å) and 4 La at 3.95 Å", "Fe": "4 Ge at 2.52 Å, 4 Fe at 3.03 Å and 4 La at 3.10 Å", "Ge": "4 Fe at 2.52 Å and 5 La (4 at 3.17 and 1 at 3.45 Å) [1 more La at 3.57 Å]"}, "lowest_mixture_of_other_formulas": [{"formula": "LaGe", "space_group": "Cmcm", "share_of_atoms": 0.667, "formation_energy_eV_per_atom": -0.942, "structure_is_from": "the Materials Project"}, {"formula": "Fe", "share_of_atoms": 0.333}], "energy_above_that_mixture_meV_per_atom": 147}, "structure": {"origin_choice": 2, "cell": {"a": 4.291, "c": 7.02}, "sites": [["La", "2c", 0.25, 0.25, 0.3195], ["Fe", "2a", 0.75, 0.25, 0], ["Ge", "2c", 0.25, 0.25, 0.8115]], "relaxed_in": "r²SCAN", "before_relaxation": {"source": "a calculated one from the Alexandria database", "space_group": "P4/nmm", "origin_choice": 2, "cell": {"a": 4.203, "c": 7.021}, "sites": [["La", "2c", 0.25, 0.25, 0.307], ["Fe", "2a", 0.75, 0.25, 0], ["Ge", "2c", 0.25, 0.25, 0.8269]]}}, "notes_on_the_results": {"notes": ["Another structure of this formula, one from the Materials Project in space group P-6m2, lies 61 meV per atom above the crystal.", "In its magnetic order, a distortion strains the crystal by up to 0.7%, which is averaged out in the structure that is given."]}, "run_times": {"relaxation_and_ground_state": ["The learned potential PET-OMat, first guess at the structure, which DFT may not use (6 atoms): 8 s on 4 vCPUs (Intel Xeon).", "r²SCAN single point, 17 runs: from 8 s (6 atoms, 384 k-points, light settings) to 25 s (12 atoms, 196 k-points, spin-polarised, light settings) on 4 vCPUs, summing to 4.8 min.", "r²SCAN single point, 14 runs (spin-polarised): from 7 s (12 atoms, 192 k-points, light settings) to 69 s (24 atoms, 200 k-points) on 16 vCPUs (AMD EPYC), summing to 4.2 min.", "r²SCAN relaxation, 5 runs (spin-polarised): from 13 s (12 atoms, 147 k-points, 7 steps) to 3.8 min (24 atoms, 90 k-points, 11 steps) on 16 vCPUs, summing to 5.3 min.", "r²SCAN relaxation (6 atoms, 294 k-points, 7 steps): 19 s on 4 vCPUs (AMD EPYC).", "r²SCAN single point with band energies (12 atoms, 400 k-points, bands at 174 k-points, spin-polarised): 31 s on 16 vCPUs (AMD EPYC).", "Together these used 3.0 vCPU-hours."]}}